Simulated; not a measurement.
{"formula": "Ti3Sn7O20", "space_group": "Cmmm", "property": "Raman spectrum", "method": {"name": "harmonic modes at Γ, from force constants, Born charges and Raman tensors by perturbation theory in r²SCAN, with Placzek's formula for a powder's areas at 532 nm and 300 K, off resonance", "program": "The DFT code, with our own scripts for the modes, their symmetries and their areas", "known_error": "In our tests on 40 insulators, half of 110 measured Raman lines were met within 1.4%, and nine in ten within 7%; the line of largest area was the one that is measured strongest in 8 of 10 crystals (whose spectra we took from memory), and no efficiency was set against a measured one."}, "notes": ["Strongest means of largest area. Widths aren't calculated, and a narrow line may stand taller.", "Only a few kinds of bond are examined in naming a mode's motion, so it may also stretch others.", "The values leave out spin–orbit coupling.", "The remaining notes are on the crystal's structure and ground state.", "The gap in r²SCAN is typically 20 to 30% too narrow, by our tests."], "caution": "Some of these results are doubtful; see the notes after them.", "structure": {"cell": {"a": 6.657, "b": 6.662, "c": 15.678}, "sites": [["Ti", "2a", 0, 0, 0], ["Ti", "4l", 0, 0.5, 0.2995], ["Sn", "2c", 0.5, 0, 0.5], ["Sn", "4k", 0, 0, 0.1993], ["Sn", "4k", 0, 0, 0.3975], ["Sn", "4l", 0, 0.5, 0.0995], ["O", "4h", 0.1942, 0, 0.5], ["O", "4i", 0, 0.2972, 0], ["O", "8n", 0, 0.3088, 0.2032], ["O", "8n", 0, 0.3092, 0.3955], ["O", "8o", 0.1912, 0, 0.0959], ["O", "8o", 0.2029, 0, 0.2987]], "relaxed_in": "r²SCAN", "starting_structure": "a calculated one from the Materials Project"}, "values": {"lines_allowed_by_symmetry": 42, "strongest_line_cm-1": 432, "strongest_line_percent_of_area": 21, "strongest_line_efficiency_1e-9_per_cm_per_sr": 100, "total_efficiency_1e-9_per_cm_per_sr": 480, "lines": [{"frequency_cm-1": 76, "symmetry": "B3g", "area_percent_of_strongest": "<1", "kinetic_energy_and_motion": "Sn 64%, Ti 21%"}, {"frequency_cm-1": 81, "symmetry": "B2g", "area_percent_of_strongest": 1, "kinetic_energy_and_motion": "Sn 71%"}, {"frequency_cm-1": 121, "symmetry": "B3g", "area_percent_of_strongest": "<1", "kinetic_energy_and_motion": "Sn 82%"}, {"frequency_cm-1": 126, "symmetry": "B2g", "area_percent_of_strongest": "<1", "kinetic_energy_and_motion": "Sn 91%"}, {"frequency_cm-1": 131, "symmetry": "B1g", "area_percent_of_strongest": 3, "kinetic_energy_and_motion": "O 100%"}, {"frequency_cm-1": 170, "symmetry": "Ag", "area_percent_of_strongest": 4, "kinetic_energy_and_motion": "Sn 75%, O 19%"}, {"frequency_cm-1": 170, "symmetry": "B1g", "area_percent_of_strongest": "<1", "kinetic_energy_and_motion": "O 100%"}, {"frequency_cm-1": 199, "symmetry": "B3g", "area_percent_of_strongest": 14, "kinetic_energy_and_motion": "Sn 93%"}, {"frequency_cm-1": 206, "symmetry": "B2g", "area_percent_of_strongest": 7, "kinetic_energy_and_motion": "Sn 85%"}, {"frequency_cm-1": 236, "symmetry": "B2g", "area_percent_of_strongest": "<1", "kinetic_energy_and_motion": "O 89%"}, {"frequency_cm-1": 238, "symmetry": "Ag", "area_percent_of_strongest": 9, "kinetic_energy_and_motion": "Sn 77%, Ti 15%"}, {"frequency_cm-1": 248, "symmetry": "B1g", "area_percent_of_strongest": "<1", "kinetic_energy_and_motion": "O 100%"}, {"frequency_cm-1": 271, "symmetry": "B3g", "area_percent_of_strongest": "<1", "kinetic_energy_and_motion": "O 89%"}, {"frequency_cm-1": 286, "symmetry": "Ag", "area_percent_of_strongest": 18, "kinetic_energy_and_motion": "Sn 89%"}, {"frequency_cm-1": 288, "symmetry": "B3g", "area_percent_of_strongest": 2, "kinetic_energy_and_motion": "O 97%"}, {"frequency_cm-1": 292, "symmetry": "B2g", "area_percent_of_strongest": 4, "kinetic_energy_and_motion": "O 96%"}, {"frequency_cm-1": 297, "symmetry": "B2g", "area_percent_of_strongest": 3, "kinetic_energy_and_motion": "Ti 71%, Sn 26%; stretches Ti–O"}, {"frequency_cm-1": 306, "symmetry": "B3g", "area_percent_of_strongest": 1, "kinetic_energy_and_motion": "Ti 53%, Sn 45%"}, {"frequency_cm-1": 329, "symmetry": "B1g", "area_percent_of_strongest": 2, "kinetic_energy_and_motion": "O 100%"}, {"frequency_cm-1": 335, "symmetry": "Ag", "area_percent_of_strongest": 3, "kinetic_energy_and_motion": "Ti 54%, Sn 36%"}, {"frequency_cm-1": 379, "symmetry": "B1g", "area_percent_of_strongest": 4, "kinetic_energy_and_motion": "O 100%"}, {"frequency_cm-1": 398, "symmetry": "B1g", "area_percent_of_strongest": "<1", "kinetic_energy_and_motion": "O 100%"}, {"frequency_cm-1": 404, "symmetry": "B3g", "area_percent_of_strongest": 5, "kinetic_energy_and_motion": "O 99%; stretches Ti–O and Sn–O"}, {"frequency_cm-1": 432, "symmetry": "B3g", "area_percent_of_strongest": 100, "kinetic_energy_and_motion": "O 100%"}, {"frequency_cm-1": 448, "symmetry": "B2g", "area_percent_of_strongest": 61, "kinetic_energy_and_motion": "O 100%; stretches Sn–O"}, {"frequency_cm-1": 488, "symmetry": "B2g", "area_percent_of_strongest": 1, "kinetic_energy_and_motion": "O 96%; stretches Sn–O and Ti–O"}, {"frequency_cm-1": 499, "symmetry": "B2g", "area_percent_of_strongest": "<1", "kinetic_energy_and_motion": "O 98%; stretches Sn–O"}, {"frequency_cm-1": 527, "symmetry": "B3g", "area_percent_of_strongest": "<1", "kinetic_energy_and_motion": "O 98%; stretches Sn–O"}, {"frequency_cm-1": 538, "symmetry": "Ag", "area_percent_of_strongest": "<1", "kinetic_energy_and_motion": "O 97%; stretches Sn–O"}, {"frequency_cm-1": 553, "symmetry": "B2g", "area_percent_of_strongest": "<1", "kinetic_energy_and_motion": "O 96%; stretches Sn–O"}, {"frequency_cm-1": 557, "symmetry": "B3g", "area_percent_of_strongest": 3, "kinetic_energy_and_motion": "O 95%; stretches Sn–O"}, {"frequency_cm-1": 572, "symmetry": "B3g", "area_percent_of_strongest": 5, "kinetic_energy_and_motion": "O 95%; stretches Sn–O"}, {"frequency_cm-1": 580, "symmetry": "B2g", "area_percent_of_strongest": 3, "kinetic_energy_and_motion": "O 95%; stretches Sn–O"}, {"frequency_cm-1": 581, "symmetry": "Ag", "area_percent_of_strongest": 32, "kinetic_energy_and_motion": "O 99%; stretches Sn–O and Ti–O"}, {"frequency_cm-1": 596, "symmetry": "Ag", "area_percent_of_strongest": 55, "kinetic_energy_and_motion": "O 99%; stretches Sn–O"}, {"frequency_cm-1": 597, "symmetry": "Ag", "area_percent_of_strongest": 80, "kinetic_energy_and_motion": "O 98%; stretches Sn–O and Ti–O"}, {"frequency_cm-1": 607, "symmetry": "Ag", "area_percent_of_strongest": 27, "kinetic_energy_and_motion": "O 97%; stretches Sn–O"}, {"frequency_cm-1": 670, "symmetry": "Ag", "area_percent_of_strongest": 16, "kinetic_energy_and_motion": "O 91%; stretches Sn–O"}, {"frequency_cm-1": 710, "symmetry": "Ag", "area_percent_of_strongest": "<1", "kinetic_energy_and_motion": "O 74%, Ti 18%; stretches Ti–O and Sn–O"}, {"frequency_cm-1": 724, "symmetry": "Ag", "area_percent_of_strongest": 4, "kinetic_energy_and_motion": "O 99%; stretches Sn–O"}, {"frequency_cm-1": 757, "symmetry": "Ag", "area_percent_of_strongest": "<1", "kinetic_energy_and_motion": "O 100%; stretches Sn–O"}, {"frequency_cm-1": 773, "symmetry": "Ag", "area_percent_of_strongest": 8, "kinetic_energy_and_motion": "O 100%; stretches Sn–O"}], "optical_modes_by_where_symmetry_allows_them": {"Raman": "14Ag + 6B1g + 11B2g + 11B3g", "infrared": "15B1u + 13B2u + 13B3u", "neither Raman nor infrared": "4Au"}, "mean_electronic_permittivity": 4.79}, "ground_state": {"method": "r²SCAN", "program": "dft", "energy_above_hull_meV_per_atom": 30, "magnetic_order": "none"}, "notes_on_the_results": {"notes": ["The line at 597 cm⁻¹ is 80% as strong as the strongest, so the calculation's error could make them change places.", "In the vibration at 432 cm⁻¹, with the largest move of an atom taken as 0.1 Å, the first-order changes of length include −0.08 to +0.08 Å for Ti–O (1.97 to 1.98 Å long) and −0.07 to +0.07 Å for Sn–O (2.04 to 2.07 Å long, and changing most at 2.07).", "For the three strongest lines, the sites with at least 15% of the kinetic energy are: O3 (61%) and O4 (27%) in the B3g line at 432 cm⁻¹; O6 (38%), O3 (26%) and O5 (20%) in the Ag line at 597 cm⁻¹; O5 (76%) and O6 (18%) in the B2g line at 448 cm⁻¹. An element's sites are numbered in the structure's order.", "With a least direct gap of only 2.38 eV in r²SCAN, the Raman strengths are rough, and in our test a gap of 1.2 eV gave ZnO the wrong strongest line. They grow fast as a gap narrows, so any error in the gap shows in them, and a laser of 2.33 eV that is near the real gap, or above it, gives other strengths, by resonance.", "A separate calculation of its harmonic spectrum, by frozen waves, found no imaginary mode at its own wavevectors."]}, "run_times": {"this_property": ["r²SCAN DFPT Γ-point phonons, permittivity and Born charges with their ground state (30 atoms, 50 k-points, further k-points of its own for the field's response): 5.3 min on 4 vCPUs (AMD EPYC 9R45).", "r²SCAN DFPT Raman tensors and χ⁽²⁾ with their ground state (30 atoms, 50 k-points, further k-points of its own for the field's response): 5.7 min on 16 vCPUs (Intel Xeon).", "Together these used 1.9 vCPU-hours."]}}